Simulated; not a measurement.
{"formula": "CuPdBr4", "space_group": "C2/m", "property": "orbital make-up of the electronic states", "method": {"name": "r²SCAN+U+rVV10 (U = 3 eV on Cu), with Löwdin's projections of the states", "program": "our DFT code", "known_error": "In our tests on eleven compounds of Cr to Ni, VASP's U, which acts on other orbitals than our DFT code's, gave the d states 1 to 9 points more of the valence edge, in one made the lowest empty state another band's, and moved the d states' centre up by up to 0.4 eV and the anion's p down by up to 0.6 in the five where those were compared, while another choice of orbitals often changes a share by 10 to 60% of itself."}, "notes": ["Our DFT code projects the states on free atoms' orbitals, made orthogonal by Löwdin's method, and our own script averages over energy, so counts and shares are approximate.", "A shell's centre is the mean energy of the middle 80% of its filled states, over all its element's atoms, and its marks are the means around their 10% and 90% points. Its count includes its share of the bonds, so a formally empty shell has one too.", "Energies are from the valence-band top, and states are counted down to −12 eV, or −17 for Br 4p. A shell may have gaps between its marks, so its centre is a mean and needn't be a level. Weight in a distant band can pull a mark far out, and the centre too.", "The U lowers the filled states of the shell that it acts on and raises the empty ones, so these figures depend on its size.", "The shares of the highest filled and the lowest empty state are means over any states that are degenerate with them. Those within 0.3 eV can differ, since a flatter band nearby can outweigh that state.", "The rest of the states lies in shells that aren't named, such as most elements' outer s, or in no orbital, as between the atoms. Most metals' empty p shells aren't projected on, so their neighbours' counts and shares take in part of that weight.", "These states are calculated without spin–orbit coupling, which would split Br 4p.", "The remaining notes are on the crystal's structure and ground state.", "In our tests on five chlorides and bromides, the gap in r²SCAN with a U was up to 1.5 eV too narrow.", "r²SCAN+U+rVV10 can choose the wrong magnetic order, or give one to a crystal that really has none.", "Where Cu is beyond divalent, the gap and the moments can be false: r²SCAN with a U gave both to LaCuO₃, whose films are paramagnetic metals (Wang et al., arXiv:2504.07369, 2025)."], "caution": "The crystal's structure or ground state is in some doubt; see the notes after the results.", "values": {"filled_shells": {"Cu 3d": {"electrons_per_atom": 9.5, "centre_eV": -3.79, "lower_mark_eV": -5.2, "upper_mark_eV": -2.3}, "Pd 4d": {"electrons_per_atom": 8.9, "centre_eV": -1.98, "lower_mark_eV": -4.7, "upper_mark_eV": -0.3}, "Br 4p": {"electrons_per_atom": 5.3, "centre_eV": -2.82, "lower_mark_eV": -5.0, "upper_mark_eV": -0.8}}, "shares_within_0.3_eV_of_the_valence_band_top_percent": {"Pd 4d": 52, "Br 4p": 43, "Cu 3d": 1, "the rest": 4}, "shares_within_0.3_eV_of_the_conduction_band_bottom_percent": {"Br 4p": 55, "Cu 3d": 39, "Pd 4d": 4, "the rest": 2}, "shares_of_the_highest_filled_state_percent": {"Br 4p": 51, "Pd 4d": 44, "Cu 3d": 2, "the rest": 3}, "shares_of_the_lowest_empty_state_percent": {"Br 4p": 50, "Cu 3d": 42, "Pd 4d": 5, "the rest": 3}}, "structure": {"cell": {"a": 12.193, "b": 3.507, "c": 7.417, "beta": 90.27}, "sites": [["Cu", "2a", 0, 0, 0], ["Pd", "2d", 0, 0.5, 0.5], ["Br", "4i", 0.1227, 0, 0.6127], ["Br", "4i", 0.3752, 0, 0.9087]], "relaxed_in": "r²SCAN+U+rVV10 (U = 3 eV on Cu)", "starting_structure": "a calculated one from the Alexandria database"}, "ground_state": {"method": "r²SCAN+U+rVV10", "program": "our DFT code", "energy_above_hull_meV_per_atom": 27, "magnetic_order": "antiferromagnetic"}, "notes_on_the_results": {"notes": ["The remaining notes are on the crystal's structure and ground state.", "The electrons with a U may settle in several states, and this is the lowest that a search found in this cell."]}, "run_times": {"this_property": ["Our DFT code, r²SCAN+U+rVV10 single point with density of states (24 atoms, 45 k-points, 324-point k-mesh for the density of states, spin-polarised): 3.9 min on 16 vCPUs (Intel Xeon)."]}}